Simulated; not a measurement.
{"formula": "In2VCl2F2", "space_group": "C2/m", "property": "magnetic ground state among collinear orders", "method": {"name": "r²SCAN+U+rVV10 (U = 1 eV on V)", "program": "dft", "known_error": "On oxides and halides with a U in our tests, it told rightly whether a magnet has a net moment or is an antiferromagnet in 158 of 184, missed measured ordered moments by 0.3 μB on average, and gave an order to 10 of 11 that really have none. Its competing phases and elements may have used any of our builds. Put on one zero, their energies agreed within 0.13 meV per atom in nine of ten, but about one magnetic run in fifty ended in another state."}, "notes": ["The moments are spins alone, and a site's is that within a sphere whose radius is about 0.4 of its atom's shortest bond.", "In our tests on five chlorides and bromides, the gap in r²SCAN with a U was up to 1.5 eV too narrow. We have tested no fluoride, whose gap may be several eV too narrow."], "caution": "Some of these results are doubtful; see the notes after them.", "values": {"magnetic_order": "antiferromagnetic", "kind_of_order_is_decided_in_this_method": true, "net_moment_μB_per_formula_unit": 0.0, "site_moments_μB": {"V": [2.2, -2.2]}, "list_of_orders": [{"order": "the ground state's order (spins opposed in all of the V–V pairs at 3.61 Å, half at 6.47 Å and half at 7.15 Å)", "energy_meV_per_magnetic_atom": -18.7}, {"order": "spins opposed in half of the V–V pairs at 3.61 Å, 1/4 at 6.47 Å and 1/4 at 7.15 Å", "energy_meV_per_magnetic_atom": -9.7}, {"order": "spins opposed in half of the V–V pairs at 3.61 Å, 3/4 at 6.47 Å and 3/4 at 7.15 Å", "energy_meV_per_magnetic_atom": -9.6}, {"order": "spins opposed in none of the V–V pairs at 3.61 Å, all at 6.47 Å and all at 7.15 Å", "energy_meV_per_magnetic_atom": -0.1}, {"order": "parallel spins", "energy_meV_per_magnetic_atom": 0}]}, "structure": {"cell": {"a": 12.476, "b": 3.534, "c": 8.093, "beta": 123.74}, "sites": [["In", "4i", 0.1664, 0, 0.7277], ["V", "2a", 0, 0, 0], ["Cl", "4i", 0.4228, 0, 0.7413], ["F", "4i", 0.1801, 0, 0.0421]], "relaxed_in": "r²SCAN+U+rVV10 (U = 1 eV on V)", "starting_structure": "a calculated one from the Alexandria database"}, "ground_state": {"method": "r²SCAN+U+rVV10", "program": "dft", "energy_above_hull_meV_per_atom": 47}, "notes_on_the_results": {"notes": ["By their coarse meshes of k-points, the list's energies can be several meV off.", "Spins are opposed in all of the V–V pairs at 3.53 Å. The spins form alternating (1 1 −1) layers, 3.2 Å apart.", "This is the lowest state found from eight collinear starts. The list's distances and energies, per V, are from rougher runs with fewer k-points, on the structure relaxed from parallel spins. With the two compared states relaxed and with the full k-points, this state lies 24 meV per V below parallel spins. The list leaves out further states, from 0.0 up."]}}